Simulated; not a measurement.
{"formula": "C14H8Li2O4", "space_group": "P2_1/c", "property": "spin–orbit splittings at the band edges", "method": {"name": "r²SCAN with spin–orbit coupling", "program": "dft", "known_error": "In our tests on 11 semiconductors with no atom heavier than tellurium, r²SCAN's split-off energies were typically 5% under the measured ones (in Carrier and Wei, arXiv:cond-mat/0403409), while its gaps are usually too narrow, and its spin splittings have had only one test against measurement (Sakano et al., arXiv:1205.3005)."}, "notes": ["The bands, and so the gap, were made self-consistent with spin–orbit coupling, with no atom moved.", "The crystal has an inversion, which with time reversal keeps every level twofold, so no band's spins are split.", "Coordinates of k are in the reciprocal axes of the conventional cell.", "The remaining notes are on the crystal's structure and ground state.", "The gap in r²SCAN+rVV10 is typically 20 to 30% too narrow, by our tests."], "values": {"r²SCAN_gap_without_the_coupling_eV": 2.94, "r²SCAN_gap_with_the_coupling_eV": 2.94, "valence_top_at": "zone-boundary point k = (0.5, 0, 0)", "conduction_bottom_at": "near k = (0.5, 0.42, 0)", "valence_spin_splitting_meV": 0, "valence_spin_splitting_coefficient_α_eV_Å": 0, "conduction_spin_splitting_meV": 0, "conduction_spin_splitting_coefficient_α_eV_Å": 0}, "structure": {"cell": {"a": 12.675, "b": 5.183, "c": 8.044, "beta": 98.77}, "sites": [["Li", "4e", 0.0103, 0.1095, 0.1515], ["H", "4e", 0.2284, 0.5936, 0.4264], ["H", "4e", 0.2566, 0.2007, 0.2049], ["H", "4e", 0.411, 0.6374, 0.3712], ["H", "4e", 0.4411, 0.1575, 0.1579], ["C", "4e", 0.1209, 0.6071, 0.1117], ["C", "4e", 0.2295, 0.5571, 0.0682], ["C", "4e", 0.2751, 0.74, 0.9737], ["C", "4e", 0.2908, 0.1549, 0.6312], ["C", "4e", 0.3794, 0.7152, 0.9451], ["C", "4e", 0.3959, 0.1774, 0.6043], ["C", "4e", 0.4435, 0.5089, 0.0124], ["O", "4e", 0.0782, 0.6788, 0.5666], ["O", "4e", 0.0785, 0.0571, 0.6971]], "relaxed_in": "r²SCAN+rVV10", "starting_structure": "a measured one from the Crystallography Open Database"}, "ground_state": {"method": "r²SCAN+rVV10", "program": "dft", "energy_above_hull_meV_per_atom": 144, "magnetic_order": "none"}, "notes_on_the_results": {"notes": ["Without the coupling, neither edge is a threefold level that lies clear of the other bands, so no split-off energy is given."]}, "run_times": {"this_property": ["r²SCAN single point, 2 runs (56 atoms): 8 s (18 k-points) and 14 s (72 k-points) on 16 vCPUs (AMD EPYC).", "r²SCAN single point with band energies, 2 runs (56 atoms, 18 k-points): 9 s (bands at 24 k-points) and 16 s (bands at 62 k-points) on 16 vCPUs (AMD EPYC).", "r²SCAN+SOC single point with band energies (56 atoms, 18 k-points, with a search for the band edges over many further k-points): 24 s on 16 vCPUs (AMD EPYC).", "Together these used 19 vCPU-minutes."]}}